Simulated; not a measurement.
{"formula": "C4H12Cl2FeO4", "space_group": "P2_1/c", "property": "Bader charges", "method": {"name": "r²SCAN+rVV10, with Bader's analysis of the density", "program": "our DFT code", "known_error": "In our tests on over 100 crystals, our DFT code's and VASP's mean charges of an element differed by 0.01 e in the median, and by about 0.3 e at most, in perchlorates, where our DFT code's match a calculation with all the electrons."}, "notes": ["Sites are numbered by element in the order of the structure's list, and are given only where an element's atoms differ by 0.05 e or more.", "A Bader charge is not an oxidation state: in a salt it's usually smaller, and in an alloy it also counts how the atoms share the space.", "Our own script averages the atoms' charges, and gives any maximum of the density on a bond between two like atoms of a non-metal or metalloid to those atoms.", "The remaining notes are on the crystal's structure and ground state.", "Without a U, the gap in r²SCAN+rVV10 of a compound with moments on an open d shell can be several times too narrow.", "r²SCAN+rVV10 can choose the wrong magnetic order, or give one to a crystal that really has none."], "structure": {"cell": {"a": 6.777, "b": 9.263, "c": 7.947, "beta": 118.72}, "sites": [["Fe", "2a", 0, 0, 0], ["H", "4e", 0.0634, 0.0891, 0.3435], ["H", "4e", 0.1084, 0.5774, 0.858], ["H", "4e", 0.2642, 0.2073, 0.8661], ["H", "4e", 0.3294, 0.5143, 0.223], ["H", "4e", 0.4726, 0.6218, 0.7541], ["H", "4e", 0.4485, 0.704, 0.4487], ["C", "4e", 0.4082, 0.1384, 0.9515], ["C", "4e", 0.4711, 0.0516, 0.8241], ["O", "4e", 0.1178, 0.0106, 0.2935], ["O", "4e", 0.3449, 0.0439, 0.0615], ["Cl", "4e", 0.0638, 0.7389, 0.0274]], "relaxed_in": "r²SCAN+rVV10", "starting_structure": "a measured one from the Crystallography Open Database"}, "values": {"mean_charges_e": {"Fe": 1.47, "H": 0.25, "C": 0.45, "O": -1.19, "Cl": -0.73}, "charges_of_unlike_sites_e": {"H1": 0.62, "H2": 0.62, "H3": 0.08, "H4": 0.05, "H5": 0.07, "H6": 0.05, "O1": -1.25, "O2": -1.13}, "mean_basin_volumes_Å3": {"Fe": 9.9, "H": 4.6, "C": 7.6, "O": 14.7, "Cl": 29.5}}, "ground_state": {"method": "r²SCAN+rVV10", "program": "our DFT code", "energy_above_hull_meV_per_atom": 125, "magnetic_order": "antiferromagnetic"}, "notes_on_the_results": {"notes": ["The basins leave out 2% of the cell, where the density is under 0.001 electrons per bohr³."]}, "run_times": {"this_property": ["Our DFT code, r²SCAN+rVV10 single point with Bader charges (46 atoms, 90 k-points, spin-polarised): 88 s on 16 vCPUs (AMD EPYC)."]}}